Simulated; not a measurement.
{"formula": "Li2Y2US6", "space_group": "C2/m", "property": "magnetic ground state among collinear orders", "method": {"name": "r²SCAN", "program": "dft", "known_error": "On compounds of Ce, Yb and the actinides in our tests, it told rightly whether a magnet has a net moment or is an antiferromagnet in 29 of 41, and gave moments to 30 of 43 that have no magnetic order. Its competing phases and elements may have used any of our builds. Put on one zero, their energies agreed within 0.13 meV per atom in nine of ten, but about one magnetic run in fifty ended in another state."}, "notes": ["The moments are spins alone, and a site's is that within a sphere whose radius is about 0.4 of its atom's shortest bond.", "A label such as S1 counts that element's sites, in the structure's order.", "The values with spin–orbit coupling rest on a further run, with no atom moved and the spins started along c. All the others leave it out. A small change in an actinide's spin doesn't show that the coupling matters little.", "A partly filled 5f shell has several states in r²SCAN, and a calculation can end in one that is up to 0.1 eV per atom above the lowest, with another gap and another ranking of the magnetic orders.", "The moments on uranium are the spins alone, without the orbital moment, which opposes the spin and is usually as large or larger. The real moments on uranium, and their order, may be quite different, or they may vanish.", "r²SCAN puts the filled 5f levels of uranium too high and the empty ones too low, so the real gap may be much wider than r²SCAN's.", "With spin–orbit coupling a gap in r²SCAN is usually too narrow, so it needn't be nearer the real one than the gap without."], "caution": "Some of these results are doubtful; see the notes after them.", "values": {"magnetic_order": "antiferromagnetic", "kind_of_order_is_decided_in_this_method": false, "net_moment_μB_per_formula_unit": 0.0, "site_moments_μB": {"U": [1.89, -1.89], "S1": [0.03, -0.03]}, "with_spin_orbit": {"sizes_of_spin_moments_μB": {"U": 1.76}}, "without_it_on_the_same_k_points": {"sizes_of_spin_moments_μB": {"U": 1.89}}, "list_of_orders_from_another_structure_or_filling": [{"order": "the ground state's order (spins opposed in all of the U–U pairs at 6.53 Å and 2/3 at 6.86 Å)", "energy_meV_per_magnetic_atom": -48}, {"order": "spins opposed in none of the U–U pairs at 6.53 Å and 2/3 at 6.86 Å", "energy_meV_per_magnetic_atom": -48}, {"order": "parallel spins", "energy_meV_per_magnetic_atom": 0}, {"order": "spins opposed in all of the U–U pairs at 6.53 Å and none at 6.86 Å", "energy_meV_per_magnetic_atom": 0.5}]}, "structure": {"cell": {"a": 6.865, "b": 11.923, "c": 6.521, "beta": 110.03}, "sites": [["Li", "4g", 0, 0.1721, 0], ["Y", "4h", 0, 0.3347, 0.5], ["U", "2c", 0, 0, 0.5], ["S", "4i", 0.2445, 0, 0.2576], ["S", "8j", 0.2406, 0.1692, 0.7435]], "relaxed_in": "r²SCAN", "starting_structure": "a calculated one from the Alexandria database"}, "ground_state": {"method": "r²SCAN", "program": "dft", "energy_above_hull_meV_per_atom": 31}, "notes_on_the_results": {"notes": ["By their coarse meshes of k-points, the list's energies can be several meV off.", "The magnetic order is undecided, since the lowest states are too close to rank with confidence. One of them has a net moment of 2.0 μB per formula unit, and the values are for another. Spins are opposed in all of the U–U pairs at 6.52 Å and in 2/3 at 6.87 Å. The spins form alternating (1 1 −1) layers, 5.0 Å apart. With its spins parallel, the net moment is 2.00 μB per formula unit, which counts the spin outside the spheres too.", "This is the lowest state found from seven collinear starts. The list's distances and energies, per U, are from rougher runs with fewer k-points, on the structure to which parallel spins first relaxed. With the two compared states relaxed and with the full k-points, this state lies 0.3 meV per U below parallel spins. The gap depends on the order: in r²SCAN and on the same k-points, another state, with a net moment of 2.0 μB per formula unit, has a gap that is 0.13 eV narrower. The list leaves out further states, from +0.5 up.", "Parallel spins gain 53 meV per U by a distortion that changes the crystal's symmetry, to which an opposed order led, and the comparison allows for that. Much of that gain may come from another filling of the f orbitals, and not from the atoms' moves.", "In its magnetic order, a distortion strains the crystal by up to 0.2% and shifts atoms by up to 0.01 Å, which is averaged out in the structure that is given.", "The list is from before parallel spins gained 53 meV per U, so its differences hold much of that gain, and aren't couplings of the spins."]}}